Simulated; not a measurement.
{"formula": "Sc3Zr3FeSb2", "space_group": "P-62m", "property": "magnetic ordering temperature, exchange couplings and magnons", "method": {"name": "r²SCAN linear response, with a classical Monte Carlo", "program": "The DFT code and UppASD 6.0.2"}, "notes": ["These values belong to the calculated collinear order, which may well not be the real one, and another order would have others.", "The spins are turned slightly, with all the electrons free to relax, and the energy is mapped on E = −Σ J e·e over pairs of unit vectors, so a positive J favours parallel spins.", "The Curie–Weiss temperature is much rougher than an ordering temperature, and can have the wrong sign where couplings compete.", "A coupling's neighbours are the number of such pairs that an atom of its first site has, on average.", "The values leave out spin–orbit coupling.", "The remaining notes are on the crystal's structure and ground state.", "r²SCAN puts the magnetic metals Cr, Fe and Co too low in energy beside many of their compounds, so one that has been made can seem unstable, most of all where that element is among its competing phases.", "r²SCAN can give a metal moments that are too large, or that the real one lacks, and can choose the wrong order."], "caution": "Some of these results are doubtful; see the notes after them.", "structure": {"cell": {"a": 7.676, "c": 3.788}, "sites": [["Sc", "3f", 0.2422, 0, 0], ["Zr", "3g", 0.6054, 0, 0.5], ["Fe", "1b", 0, 0, 0.5], ["Sb", "2c", "1/3", "2/3", 0]], "relaxed_in": "r²SCAN", "starting_structure": "a calculated one from the Open Quantum Materials Database"}, "values": {"curie_temperature_K": 466, "mean_field_temperature_K": 720, "curie_weiss_temperature_K": 720, "model_keeps_the_order": true, "magnon_bandwidth_meV": 472, "mean_spins_with_what_they_induce_μB": {"Fe": 1.29}, "chief_couplings": [{"pair": "Fe–Fe", "distance_Å": 3.79, "neighbours": 2, "J_meV": 63.2}, {"pair": "Fe–Fe", "distance_Å": 7.58, "neighbours": 2, "J_meV": 5.8}, {"pair": "Fe–Fe", "distance_Å": 7.68, "neighbours": 6, "J_meV": 2.1}, {"pair": "Fe–Fe", "distance_Å": 8.56, "neighbours": 12, "J_meV": 1.6}]}, "ground_state": {"method": "r²SCAN", "program": "dft", "energy_above_hull_meV_per_atom": 73, "magnetic_order": "ferromagnetic"}, "notes_on_the_results": {"notes": ["In this calculation it is a metal. The moment on Sc (0.25 μB) counts as induced, and not as a spin. Induced moments are by Hirshfeld's partitioning.", "All of one atom's couplings add up to: Fe +186 meV. The model fades them out between 12 and 24 Å, and each sum is of the faded ones, though the chief couplings are given whole.", "In the model this order is stable against every small turn, so no spiral, canting or other order lies lower.", "The magnons are from linear spin-wave theory without anisotropy, and the stiffness D of ħω = Dq² is 1710 meV Å², the geometric mean of three principal values that run from 1300 to 2900. That is an exchange stiffness A of 4.6 pJ/m. But the long waves depend too much on distant couplings for that to be given as a value. The higher magnons would be broadened by the electrons' spin flips.", "The response is on a k-mesh of 637 points, with a smearing of 0.1 eV.", "A metal's distant couplings converge slowly. In our test on 142 metals of up to 16 atoms, by the force theorem, a k-mesh 1.5 times as fine, with the couplings faded out by 36 Å, changed the mean-field temperature by a median 1%. It changed those stiffnesses and magnon speeds that we would give as values by a median 3%, and one in ten by over 14%, and it reversed the order's stability against small turns in 9 of the metals."]}, "run_times": {"this_property": ["r²SCAN single point (9 atoms, 112 k-points, spin-polarised, light settings): 23 s on 4 vCPUs (Intel Xeon).", "r²SCAN single point with exchange couplings (9 atoms, 637 k-points, spin-polarised): 11 min on 8 vCPUs (Intel Xeon).", "UppASD, classical Heisenberg Monte Carlo temperature scan with the model's ground state and spin waves (1 spin and 156 couplings per cell, supercells of some thousands of spins): 3.1 min on 2 vCPUs (AMD EPYC).", "Together these used 97 vCPU-minutes."]}}